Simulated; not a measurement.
{"formula": "Al8Ge", "space_group": "I4/mmm", "property": "surface energy and work function", "of": {"face": "(1 0 0)", "termination": "half a plane of Al2Ge, with 3 Al at 1.42 Å beneath it as cut"}, "method": {"name": "r²SCAN on a slab", "program": "dft", "known_error": "In our r²SCAN tests, work functions were 0.2 eV too low on average and up to 0.7 (37 faces of 16 crystals), and five elements' mean surface energies within 21% of measurement; compounds' are untested."}, "notes": ["The surface stress is rough: in our test on one face of a metal, it went from 0.8 to 1.9 N/m with the mesh and the thickness.", "The cut leaves half of one plane on each side, and a face that ends in a whole plane can have very different values.", "The cut breaks 38.0 Al–Al (2.80 to 2.86 Å) and 17.6 Al–Ge (2.84 to 2.85 Å) bonds per nm², for the two new faces together.", "The slab is bare and stoichiometric. A learned potential (PET-OMat) chose its cut and starting positions, from which r²SCAN relaxed it. A reconstruction may have been missed, and no other thickness was tried."], "structure": {"cell": {"a": 8.491, "c": 4.024}, "sites": [["Al", "8h", 0.3313, 0.3313, 0], ["Al", "8i", 0.335, 0, 0], ["Ge", "2a", 0, 0, 0]], "relaxed_in": "r²SCAN", "starting_structure": "a calculated one from the Alexandria database", "slab": {"atoms": 54, "thickness_A": 12.7, "surface_cell": {"a": 8.05, "b": 9.4, "gamma": 64.6}}}, "values": {"surface_energy_J_per_m2": 0.92, "work_function_eV": 4.17, "tensile_surface_stress_averaged_over_directions_N_per_m": 0.8, "outer_atoms_move_out_from_slab_middle_A": {"Al": -0.21, "Ge": -0.16}}, "ground_state": {"method": "r²SCAN", "program": "dft", "energy_above_hull_meV_per_atom": 68, "magnetic_order": "none"}, "notes_on_the_results": {"notes": ["Another cut of this face gives 0.91 J/m², as the mean of its two sides.", "Another cut of this face gives 0.92 J/m², as the mean of its two sides."]}, "run_times": {"this_property": ["The learned potential PET-OMat, first guess at the structure, which DFT may not use (9 atoms): 9 s on 4 vCPUs (Intel Xeon).", "The learned potential PET-OMat, screening and relaxations of candidate slabs, 3 runs (at most 112 atoms): from 68 s (1 face) to 5.4 min (13 faces) on 16 vCPUs (AMD EPYC), summing to 8.2 min.", "r²SCAN relaxation in a fixed cell, 4 runs (cell with vacuum): from 19 s (45 atoms, 25 k-points, 4 steps) to 45 s (54 atoms, 20 k-points, 5 steps) on 16 vCPUs (AMD EPYC), summing to 2.3 min.", "r²SCAN relaxation in a fixed cell, 2 runs (27 atoms, cell with vacuum, 4 steps): 37 s (45 k-points) and 2.4 min (81 k-points) on 4 vCPUs.", "r²SCAN single point, 6 runs: from 32 s (9 atoms, 1,372 k-points) to 2.2 min (45 atoms, 49 k-points, cell with vacuum) on 4 vCPUs, summing to 8.4 min.", "r²SCAN single point, 6 runs: from 23 s (18 atoms, 770 k-points) to 64 s (54 atoms, 56 k-points, cell with vacuum) on 16 vCPUs (AMD EPYC), summing to 4.3 min.", "Together these used 4.7 vCPU-hours.", "These runs were for 6 cuts of its faces together."]}}